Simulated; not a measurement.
{"formula": "Sc2IrGe2", "space_group": "C2/m", "property": "orbital make-up of the electronic states", "method": {"name": "r²SCAN, with Löwdin's projections of the states", "program": "our DFT code", "known_error": "In our tests on 61 crystals, our DFT code and VASP agreed within 0.05 eV on a centre and 1 point on a share nine times in ten, but another choice of orbitals often changes a share by 10 to 60% of itself, and typically moves a centre by 0.1 eV, or by 0.3 for an early metal's d and 0.7 for a metal's p."}, "notes": ["Our DFT code projects the states on free atoms' orbitals, made orthogonal by Löwdin's method, and our own script averages over energy, so counts and shares are approximate.", "A shell's centre is the mean energy of the middle 80% of its filled states, over all its element's atoms, and its marks are the means around their 10% and 90% points. Its count includes its share of the bonds, so a formally empty shell has one too.", "Energies are from the Fermi level, and states are counted down to −12 eV, or −17 for Sc 3d, Ge 4s and Ge 4p. A shell may have gaps between its marks, so its centre is a mean and needn't be a level. Weight in a distant band can pull a mark far out, and the centre too.", "Densities of states are of both spins, and are converged to about 5%, except beside narrow peaks and in dips. Those at the Fermi level are averaged over about 0.1 eV, so beside a steep edge they take in its tail.", "The rest of the states lies in shells that aren't named, such as most elements' outer s, or in no orbital, as between the atoms. Most metals' empty p shells aren't projected on, so their neighbours' counts and shares take in part of that weight.", "The d shell of Sc is wide enough to take in part of the neighbours' states, so its weight in the filled states and at the Fermi level can be too high.", "These states are calculated without spin–orbit coupling, which would split Ir 5d."], "caution": "The crystal's structure or ground state is in some doubt; see the notes after the results.", "values": {"filled_shells": {"Sc 3d": {"electrons_per_atom": 1.8, "centre_eV": -2.22, "lower_mark_eV": -6.3, "upper_mark_eV": -0.3}, "Ir 5d": {"electrons_per_atom": 8.1, "centre_eV": -3.15, "lower_mark_eV": -5.1, "upper_mark_eV": -1.4}, "Ge 4s": {"electrons_per_atom": 1.4, "centre_eV": -9.3, "lower_mark_eV": -11.1, "upper_mark_eV": -4.6}, "Ge 4p": {"electrons_per_atom": 3.1, "centre_eV": -3.48, "lower_mark_eV": -6.5, "upper_mark_eV": -1.0}}, "states_at_the_fermi_level_per_eV_per_atom": 0.41, "mean_states_per_eV_per_atom_in_ranges_from_the_fermi_level": {"−1.5 to 0 eV": 0.49, "−0.3 to 0 eV": 0.45, "0 to 0.3 eV": 0.39, "0 to 1.5 eV": 0.55}, "shares_at_the_fermi_level_percent": {"Sc 3d": 55, "Ge 4p": 20, "Ir 5d": 16, "Ge 4s": 1, "the rest": 8}, "states_at_the_fermi_level_per_eV_per_atom_of_its_element": {"Sc 3d": 0.56, "Ir 5d": 0.33, "Ge 4s": 0.012, "Ge 4p": 0.2}}, "structure": {"cell": {"a": 9.974, "b": 4.133, "c": 9.781, "beta": 115.97}, "sites": [["Sc", "4i", 0.0056, 0, 0.3279], ["Sc", "4i", 0.1855, 0, 0.1189], ["Ir", "4i", 0.275, 0, 0.6681], ["Ge", "4i", 0.357, 0, 0.4475], ["Ge", "4i", 0.4705, 0, 0.113]], "relaxed_in": "r²SCAN", "starting_structure": "a calculated one, made by putting other elements into a structure from the Materials Project or the Crystallography Open Database and relaxing it with the learned potential PET-OMat"}, "ground_state": {"method": "r²SCAN", "program": "our DFT code", "energy_above_hull_meV_per_atom": 25, "magnetic_order": "none"}, "notes_on_the_results": {"notes": ["Within 1.5 eV of the Fermi level the density of states, per eV and atom and averaged over about 0.1 eV, is highest (0.83) at +1.40 eV. Within 1.5 eV of the Fermi level it is lowest (0.33) at −0.45 eV.", "The remaining notes are on the crystal's structure and ground state.", "Another structure of this formula, one from OQMD in space group P4/mbm, lies 16 meV per atom below the crystal."]}, "run_times": {"this_property": ["Our DFT code, r²SCAN single point with density of states (10 atoms, 10×10×10 k-mesh, 18×18×18 k-mesh for the density of states): 2.0 min on 16 vCPUs (AMD EPYC)."]}}